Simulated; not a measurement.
{"formula": "Y8Co5", "space_group": "P2_1/c", "property": "vacancy", "of": {"defect": "Y vacancy", "site": ["Y", "4e", 0.478, 0.6754, 0.8249], "charge": 0}, "method": {"name": "r²SCAN supercell, relaxed in a fixed cell", "program": "dft", "known_error": "In 25 pure metals the vacancy's energy was 0.3 eV from the measured one on average and up to 1.1 eV off; no alloy or metallic compound was checked, and of magnetic compounds only two oxides, whose O vacancies were 0.3 and 0.9 eV too high."}, "notes": ["It is in an antiferromagnetic supercell of 104 atoms that repeats every 10.2 Å.", "An element's sites are numbered in the order in which the structure lists them.", "The remaining notes are on the crystal's structure and ground state.", "r²SCAN puts the magnetic metals Cr, Fe and Co too low in energy beside many of their compounds, so one that has been made can seem unstable, most of all where that element is among its competing phases.", "r²SCAN can give a metal moments that are too large, or that the real one lacks, and can choose the wrong order."], "caution": "Some of these results are doubtful; see the notes after them.", "values": {"formation_energy_with_its_atom_put_in_its_element_eV": 1.72, "the_same_with_no_atom_moved_eV": 2.91, "element_as": "hcp Y (space group P6_3/mmc, ferromagnetic in r²SCAN, unlike the real metal; the moments lower that metal by about 40 meV per Y atom)", "change_of_net_moment_muB": 0.5}, "structure": {"cell": {"a": 7.119, "b": 7.251, "c": 24.562, "beta": 101.61}, "sites": [["Y", "4e", -0.0025, 0.1807, 0.1656], ["Y", "4e", 0.134, 0.0157, 0.5651], ["Y", "4e", 0.1798, 0.6899, 0.197], ["Y", "4e", 0.2246, 0.1573, 0.9431], ["Y", "4e", 0.3269, 0.1807, 0.8002], ["Y", "4e", 0.307, 0.5438, 0.5828], ["Y", "4e", 0.3571, 0.686, 0.9626], ["Y", "4e", 0.478, 0.6754, 0.8249], ["Co", "4e", 0.0173, 0.6432, 0.4834], ["Co", "4e", 0.1273, 0.5216, 0.7734], ["Co", "4e", 0.1724, 0.0517, 0.364], ["Co", "4e", 0.3435, 0.0265, 0.2188], ["Co", "4e", 0.4839, 0.1079, 0.4051]], "relaxed_in": "r²SCAN", "starting_structure": "a measured one from the Crystallography Open Database"}, "ground_state": {"method": "r²SCAN", "program": "dft", "energy_above_hull_meV_per_atom": 42, "magnetic_order": "antiferromagnetic"}, "notes_on_the_results": {"notes": ["Of the sites that DFT relaxed, the cheapest is Y8.", "Relaxing moves the nearest atoms: 5 Co by 0.34 to 2.71 Å inwards. The distances that shorten by 0.4 Å or more, to under 3.6 Å, are 1 Co–Co from 4.00 to 2.37 Å, 1 Co–Y from 3.79 to 3.00 Å, 1 Co–Co from 3.81 to 2.42 Å, 1 Co–Co from 4.97 to 2.42 Å, 1 Co–Y from 3.85 to 3.13 Å, 1 Co–Y from 3.56 to 3.13 Å and 9 more, which may include new bonds.", "A learned potential (PET-OMat) gave DFT its first guesses. It also pushed the atoms around this vacancy to look for other minima, and the lowest that it reached in that way led DFT to the form that counts. Such a search can miss a still lower one. Also relaxed: Y2, 0.42 eV higher (its largest move is Co's 0.33 Å and its shortest new contact is Co–Y at 3.24 Å); Y7, 0.66 eV higher (its largest move is Y's 0.35 Å and its shortest new contact is Co–Y at 3.44 Å); Y4 from a pushed guess, 0.70 eV higher (its largest move is Co's 2.92 Å and its shortest new contact is Co–Co at 2.50 Å); Y3 from a pushed guess, 0.76 eV higher; Y1 from a pushed guess, 0.79 eV higher; Y4 from its first guess, 0.92 eV higher; Y1 from its first guess, 0.94 eV higher; Y8 from its first guess, 0.96 eV higher; Y3 from its first guess, 0.99 eV higher; Y6, 0.99 eV higher; Y5, 1.31 eV higher. That comparison is only on the relaxation's coarser k-points.", "The crystal lies above a mixture that has elemental Y, so Y's chemical potential in it may be above the element's, which would raise the energy by as much."]}, "run_times": {"this_property": ["The learned potential PET-OMat, relaxations of a supercell with a vacancy (103 atoms, 8 defect positions): 2.4 min on 16 vCPUs (Intel Xeon).", "r²SCAN relaxation in a fixed cell, 17 runs (9 k-points, spin-polarised): from 10 min (103 atoms, 6 steps) to 44 min (103 atoms, 19 steps) on 16 vCPUs, summing to 5.0 h.", "r²SCAN single point, 10 runs (spin-polarised): from 65 s (52 atoms, 18 k-points) to 12 min (103 atoms, 9 k-points) on 16 vCPUs, summing to 71 min.", "r²SCAN single point (103 atoms, 72 k-points, spin-polarised): 50 min on 32 vCPUs (Intel Xeon).", "Together these used 125 vCPU-hours.", "Its runs, timed or not, include those on the perfect crystal, but not any shared ones behind its element's energy."]}}